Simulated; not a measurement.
{"formula": "Zn2SnO4", "space_group": "P4_122", "property": "a dopant's or impurity's charge states, levels and formation energy", "of": {"defect": "Er on Sn's site"}, "series": ["Guests on Sn's site in Zn2SnO4 (P4_122)", "Er on Sn's site in different crystals"], "results": {"r²SCAN": {"method": {"name": "r²SCAN supercell at one k-point, searched from several starting structures in PBEsol, corrected for its size, and set against HSE06's band edges, with the energies of the states that are stable or nearly so from a larger supercell of 280 atoms, with the 4f electrons of Er held in the core, as many as Er³⁺ has", "program": "VASP 6.6.1 for the supercells and the alignment of the band edges, and our DFT code for the host's permittivities, gap in HSE06 and competing phases, with our own scripts for the search, the relaxations and the size correction", "known_error": "As it's run here, 23 levels of single acceptors were 0.20 eV from measured ones on average, or 48% of their mean depth, and mostly too deep. It gave no value for 1 more, which may be the harder ones. The tests of the method as it's run here weren't blind: the calculation, and our rules for which values count, were refined after results on those cases had been seen, though nothing was fitted to them. With earlier builds and no larger supercell, a blind test missed our pass mark on 15 acceptors, whose depths were 0.20 eV from measured ones on average (75% of the mean depth), and mostly too large. Any level at which the 4f shell of Er gains or loses an electron is missing, and so is any charge that needs one. Localised holes have come out as much as 0.8 eV too deep, which for Zn in Ga₂O₃ was 108% of the measured depth. Formation energies were checked only for 8 interstitial 3d metals in Si, and were 0.43 eV (16%) from measured ones on average, and mostly too low.", "formation_energies": "They are VASP's, all raised by 0.46 eV, which is our DFT code's difference from it on single points at a charge of −1, each with its own elements. That is because VASP's PAW files here are lighter. The codes' difference can change with the guest's valence and bonds, so at another charge most of that shift may not apply."}, "values": {"host_band_gap_in_HSE06_eV": 3.27, "stable_charges": [1, 0, -1], "transition_levels": [{"charges": "+1/0", "above_valence_band_eV": null, "below_conduction_band_eV": null}, {"charges": "0/-1", "rests_on": "the carrier's orbital in the distorted cell without it, which avoids self-interaction", "above_valence_band_eV": 0.94, "below_conduction_band_eV": 2.33, "kind": "hole localised at the defect"}], "formation_energy_with_fermi_level_at_valence_band_top_eV": {"+1": 2.45, "0": 2.85, "-1": 3.79}, "formation_energy_with_fermi_level_in_mid_gap_eV": 2.16, "growth_for_these_energies": {"favours_the_defect": "most", "chemical_potentials_from_elements_at_0_K_eV": {"Er": -8.26, "Sn": -3.41}, "in_equilibrium_with": ["the phases into which the crystal would decompose, in its place", "O₂ gas at 1000 K and 1 bar", "solid SnO₂ from the Materials Project", "solid Er₂Sn₂O₇ from the Materials Project"]}, "unpaired_electrons_outside_4f_shells": {"+1": 0, "0": 1, "-1": 0}, "further_charges_may_be_stable": true}, "bader_charges": {"method": "Bader's partition of r²SCAN's density in our DFT code, on VASP's structures and spins, in units of e. They are usually much smaller than formal charges.", "by_the_cell's_charge": {"+1": {"guest": 2.14, "atom_that_it_replaces": 2.53, "nearest_neighbours": [{"element": "O", "count": 6, "mean_charge": -1.13, "in_the_perfect_crystal": -1.31}]}, "−1": {"guest": 2.16, "atom_that_it_replaces": 2.53, "nearest_neighbours": [{"element": "O", "count": 6, "mean_charge": -1.34, "in_the_perfect_crystal": -1.31}]}}}, "second_code": {"method": "Our DFT code repeated the stable states in r²SCAN as single points on VASP's structures and spins, with its own PAW files and its own energies of the elements. It then searched each for a lower electronic state, with the spin free and the atoms held. The structures, the band edges, any change in a larger supercell and any hydrogen-like estimate are taken from the first calculation, so those aren't checked. For a localised carrier only the closed shell at its structure was repeated, since its energy is taken from that.", "levels_above_valence_band": {"(0/−1)": {"VASP_eV": 0.94, "dft_eV": 0.9, "difference_as_percent_of_the_gap": -1.2}}, "formation_energy_from_the_elements_in_mid_gap": {"VASP_eV": -3.15, "dft_eV": -2.69, "difference_as_percent": 14.5}, "search_by_charge": {"+1": "It found no state more than 0.05 eV lower.", "−1": "It found no state more than 0.05 eV lower."}}}, "HSE06": {"method": {"name": "HSE06 supercell at one k-point, with the atoms relaxed from where r²SCAN left them after a search in PBEsol, and also from where the other hybrid did, and corrected for its size, with r²SCAN's changes of energy in a larger supercell of 280 atoms, with the 4f electrons of Er held in the core, as many as Er³⁺ has", "program": "Our DFT code, after the semilocal runs in VASP 6.6.1, with our own scripts for the search, the relaxations and the size correction", "known_error": "As it's run here, 22 levels of single acceptors were 0.12 eV from measured ones on average, or 29% of their mean depth. It gave no value for 2 more, which may be the harder ones. The tests of the method as it's run here weren't blind: the calculation, and our rules for which values count, were refined after results on those cases had been seen, though nothing was fitted to them. Any level at which the 4f shell of Er gains or loses an electron is missing, and so is any charge that needs one. It usually binds a localised hole less deeply than the study in r²SCAN does."}, "values": {"host_band_gap_eV": 3.31, "stable_charges": [1, -1], "transition_levels": [{"charges": "+1/-1", "above_valence_band_eV": 0.78, "below_conduction_band_eV": 2.53}], "further_charges_may_be_stable": true}}, "DD-RSH-CAM": {"method": {"name": "DD-RSH-CAM supercell at one k-point, with the atoms relaxed from where r²SCAN left them after a search in PBEsol, and also from where the other hybrid did, and corrected for its size, with r²SCAN's changes of energy in a larger supercell of 280 atoms, with the 4f electrons of Er held in the core, as many as Er³⁺ has", "program": "Our DFT code, after the semilocal runs in VASP 6.6.1, with our own scripts for the search, the relaxations and the size correction", "known_error": "As it's run here, 20 levels of single acceptors were 0.53 eV from measured ones on average, or 122% of their mean depth, and mostly too deep. We count that as a miss. It gave no value for 4 more, which may be the harder ones. The tests of the method as it's run here weren't blind: the calculation, and our rules for which values count, were refined after results on those cases had been seen, though nothing was fitted to them. Any level at which the 4f shell of Er gains or loses an electron is missing, and so is any charge that needs one. Localised holes have come out over 1 eV too deep, which for Li in MgO is over 150% of the measured depth."}, "values": {"host_band_gap_eV": 4.78, "stable_charges": [1, 0, -1], "transition_levels": [{"charges": "+1/0", "above_valence_band_eV": 1.87, "below_conduction_band_eV": 2.91}, {"charges": "0/-1", "above_valence_band_eV": 1.88, "below_conduction_band_eV": 2.9}], "capture_of_a_carrier": {"charge_before": 0, "captures": "electron", "zero_phonon_line_eV": 2.9, "relaxation_energy_eV": 1.54, "mean_phonon_energy_meV": 42, "huang_rhys_factor": 36.5, "classical_barrier_to_nonradiative_capture_eV": 0.3, "emission_peak_if_radiative_eV": 1.36, "emission_width_at_300_K_eV": 0.73}, "further_charges_may_be_stable": true}}}, "formation_energy_from_the_elements_in_mid_gap": {"about": "The guest comes from its element at 0 K, and any atom that it replaces returns to its own, so no compound limits their chemical potentials. The Fermi level is in the middle of HSE06's gap, and each method has its own lowest charge there. The elements have r²SCAN's structures and magnetic orders in each method, but for weak moments and moves worth under 0.05 eV, and any change that r²SCAN found in a larger supercell is added in each. Unless it's noted otherwise, the r²SCAN and rev-vdW-DF2 values are VASP's, shifted by our DFT code's difference from it on single points in r²SCAN. The HSE06 value comes from the same code and supercells as its levels, with no dispersion forces. The rev-vdW-DF2 value comes from single points in VASP on r²SCAN's structures and spins, at each charge within 0.5 eV of the lowest in r²SCAN. HSE06's and rev-vdW-DF2's formation energies haven't been checked against measurements. The shift of VASP's values is 0.46 eV upwards. The 4f electrons of Er are held in the core, in the metal too, which may move all these values alike by some tenths of an eV.", "r²SCAN": {"program": "VASP, shifted towards our DFT code", "charge": -1, "energy_eV": -2.69}, "HSE06": {"program": "our DFT code", "charge": -1, "energy_eV": -2.65, "by_charge_with_fermi_level_at_valence_band_top_eV": {"+1": -2.55, "−1": -0.99}}, "rev-vdW-DF2": {"program": "VASP, shifted towards our DFT code", "charge": -1, "energy_eV": -2.49}, "agreement": {"on_the_sign": "they agree", "spread_eV": 0.2, "spread_as_percent_of_the_mean_size": 8}}, "explaining_quantities": {"about": "These are for the first supercell, and the charges that came out stable, except those whose energy is only an estimate. Each functional relaxes from the last one's structure, and stops once it's predicted to gain under 8 meV more (16 in r²SCAN, after its first step), so distances may be a few hundredths of an Å off its own minimum, or still the last one's. One k-point can split bonds that should be equal, by as much as 6% for a soft centre in a narrow gap, and so a splitting of that size doesn't show a real distortion. A guest's move off its site may be false too. Orbitals are Kohn–Sham ones at the supercell's one k-point, which misses the band edges, and count from that functional's own valence-band top with no correction for the cell's charge, so they aren't transition levels. The nearest atoms needn't all be bonded.", "host_band_edges_on_r²SCAN's_structure_with_the_mean_potentials_aligned": {"r²SCAN": {"valence_band_top_eV": 0.0, "conduction_band_bottom_eV": 2.01}, "HSE06": {"valence_band_top_eV": -0.96, "conduction_band_bottom_eV": 2.31}}, "host_static_permittivity_in_r²SCAN_principal_values": [10.9, 10.9, 10.9], "r²SCAN": {"moments_and_shares": "within VASP's atomic spheres", "nearest_atoms_of_the_replaced_atom_Å": {"O": [2.04, 2.04, 2.08, 2.08, 2.11, 2.11]}, "by_charge": {"+1": {"nearest_atoms_Å": {"O": [2.14, 2.14, 2.21, 2.21, 2.21, 2.21]}, "guest_off_its_site_Å": 0.29, "largest_move_of_a_host_atom_Å": 0.85, "the_cell's_moment_μB": 0, "highest_filled_orbital": {"eV": -0.02, "percent_on_the_guest": 0}, "lowest_empty_orbital": {"eV": 2.7, "percent_on_the_guest": 1}}, "0": {"nearest_atoms_Å": {"O": [2.13, 2.19, 2.2, 2.24, 2.24, 2.27]}, "guest_off_its_site_Å": 0.08, "largest_move_of_a_host_atom_Å": 0.23, "percent_of_the_trapped_carrier_on_the_guest": 2}, "-1": {"nearest_atoms_Å": {"O": [2.22, 2.22, 2.29, 2.29]}, "guest_off_its_site_Å": 0.1, "largest_move_of_a_host_atom_Å": 0.18, "the_cell's_moment_μB": 0, "highest_filled_orbital": {"eV": 0.15, "percent_on_the_guest": 1}, "lowest_empty_orbital": {"eV": 2.83, "percent_on_the_guest": 0}}}}, "HSE06": {"moments_and_shares": "Hirshfeld's and Voronoi's, in our DFT code", "nearest_atoms_of_the_replaced_atom_Å": {"O": [2.03, 2.03, 2.07, 2.07, 2.1, 2.1]}, "by_charge": {"+1": {"nearest_atoms_Å": {"O": [2.21, 2.21, 2.21, 2.21]}, "guest_off_its_site_Å": 0.27, "largest_move_of_a_host_atom_Å": 0.88, "the_cell's_moment_μB": 0, "highest_filled_orbital": {"eV": 0.02, "percent_on_the_guest": 0}, "lowest_empty_orbital": {"eV": 3.99, "percent_on_the_guest": 0}}, "-1": {"nearest_atoms_Å": {"O": [2.16, 2.16, 2.22, 2.22, 2.3, 2.3]}, "guest_off_its_site_Å": 0.11, "largest_move_of_a_host_atom_Å": 0.2, "the_cell's_moment_μB": 0, "highest_filled_orbital": {"eV": 0.19, "percent_on_the_guest": 0}, "lowest_empty_orbital": {"eV": 4.13, "percent_on_the_guest": 0}}}}, "DD-RSH-CAM": {"moments_and_shares": "Hirshfeld's and Voronoi's, in our DFT code", "nearest_atoms_of_the_replaced_atom_Å": {"O": [2.01, 2.02, 2.06, 2.06, 2.09, 2.09]}, "by_charge": {"+1": {"nearest_atoms_Å": {"O": [2.21, 2.21, 2.21, 2.21]}, "guest_off_its_site_Å": 0.25, "largest_move_of_a_host_atom_Å": 0.89, "the_cell's_moment_μB": 0, "highest_filled_orbital": {"eV": 0.06, "percent_on_the_guest": 0}, "lowest_empty_orbital": {"eV": 5.49, "percent_on_the_guest": 1}}, "0": {"nearest_atoms_Å": {"O": [2.14, 2.21, 2.21, 2.22, 2.29, 2.32]}, "guest_off_its_site_Å": 0.07, "largest_move_of_a_host_atom_Å": 0.33, "the_cell's_moment_μB": 1, "moment_on_the_guest_μB": 0.01, "highest_filled_orbital": {"eV": 0.12, "percent_on_the_guest": 0}, "lowest_empty_orbital": {"eV": 3.93, "percent_on_the_guest": 2}}, "-1": {"nearest_atoms_Å": {"O": [2.16, 2.16, 2.22, 2.22, 2.29, 2.29]}, "guest_off_its_site_Å": 0.1, "largest_move_of_a_host_atom_Å": 0.21, "the_cell's_moment_μB": 0, "highest_filled_orbital": {"eV": 0.23, "percent_on_the_guest": 0}, "lowest_empty_orbital": {"eV": 5.63, "percent_on_the_guest": 0}}}}}, "structure": {"host": {"relaxed_in": "r²SCAN", "relaxed_by": "our DFT code", "cell": {"a": 6.133, "c": 8.615}, "sites": [["Zn", "4a", 0, 0.225, 0], ["Zn", "4c", 0.2538, 0.2538, 0.375], ["Sn", "4b", 0.5, 0.2339, 0], ["O", "8d", 0.0103, 0.2554, 0.7561], ["O", "8d", 0.2574, 0.4776, 0.9901]], "starting_structure": "a calculated one from the Alexandria database"}, "defect_in_r²SCAN": {"supercell_vectors_Å": [[6.133, 6.133, -8.615], [6.133, -6.133, -8.615], [-6.133, 6.133, -8.615]], "the_16_nearest_atoms_from_the_guest_by_charge_Å": {"+1": [["O", -1.68, 1.31, -0.15], ["O", 1.69, 1.31, 0.15], ["O", 0.21, -0.11, 2.19], ["O", -0.75, -2.08, -0.03], ["O", 0.77, -2.07, 0.01], ["O", -0.19, -0.11, -2.2], ["Sn", -1.66, 1.36, -2.25], ["Sn", 1.68, 1.37, 2.24], ["Zn", -3.17, -0.13, -0.09], ["Zn", 3.17, -0.13, 0.08], ["Zn", -1.55, -1.7, -2.23], ["Zn", 1.56, -1.7, 2.22], ["Zn", -1.53, 2.9, 1.09], ["Zn", 1.54, 2.89, -1.1], ["Zn", -1.47, -0.17, 3.27], ["Zn", 1.49, -0.17, -3.27]], "0": [["O", -1.6, -1.41, -0.06], ["O", -0.17, 0.23, -2.17], ["O", 1.66, -1.43, 0.21], ["O", 0.26, 0.14, 2.22], ["O", -1.56, 1.61, -0.08], ["O", 1.6, 1.6, 0.14], ["Zn", -3.04, 0.01, 0.03], ["Zn", -1.7, -1.35, -2.13], ["Zn", 1.67, -1.35, 2.2], ["Zn", 3.09, 0.06, 0.05], ["Sn", -1.63, 1.71, -2.13], ["Sn", 1.68, 1.72, 2.18], ["Zn", -1.56, -2.96, 1.09], ["Zn", 1.55, -2.98, -1.03], ["Zn", 1.49, 0.21, -3.23], ["Zn", -1.47, 0.18, 3.27]], "-1": [["O", 1.64, -1.39, 0.09], ["O", -1.64, -1.39, -0.09], ["O", 0.19, 0.25, 2.2], ["O", -0.19, 0.25, -2.2], ["O", -1.59, 1.64, -0.11], ["O", 1.59, 1.64, 0.11], ["Zn", -3.05, 0.05, 0.0], ["Zn", 1.7, -1.32, 2.16], ["Zn", -1.7, -1.33, -2.16], ["Zn", 3.05, 0.05, 0.0], ["Sn", -1.64, 1.73, -2.15], ["Sn", 1.64, 1.73, 2.15], ["Zn", 1.54, -2.93, -1.07], ["Zn", -1.54, -2.93, 1.06], ["Zn", -1.48, 0.23, 3.24], ["Zn", 1.48, 0.23, -3.24]]}}}, "notes": {"on all the methods": ["Charges from +1 to −1 were calculated, in a supercell of 112 atoms whose images lie 12.2 Å apart. There, at one mean-value k-point, away from Γ, VASP relaxed 34 defect structures with PBEsol, and then, with r²SCAN, the best at each charge that the defect held. A relaxation stops, often at its first step in the second functional, once it is predicted to gain under 4 meV more in the first or 8 meV in the second (16 after its first step), and that gain is counted. One that runs out of steps may have up to 50 meV left. The size correction (after Kumagai and Oba) uses a static permittivity of 10.9. Of the structures in PBEsol, 16 began from random distortions, at charges of +1 and −1, and twelve of these came to no usable end. Where PBEsol left other forms near the best there, the lowest few were relaxed in r²SCAN too. That stage found no clearly lower state that is counted.", "The 4f electrons of Er are held in the core, so any band edge, level or trapping that they would bring is left out.", "The search didn't go past a charge of +1, at which two O are bonded to each other. Such a state can often take a further hole, so a higher charge may be stable.", "This Er has no valence electron left to give once the defect's charge is −1, so at +1 the further holes are on the host's atoms.", "Only the nearest neighbours are listed, so longer bonds may be left out.", "Every value leaves out spin–orbit coupling, which in r²SCAN hardly changes the host's gap.", "The host was relaxed with its symmetry kept. On a coarser k-mesh that both codes took, VASP's gap with the supercell's PAW files differs from our DFT code's in HSE06 by −0.052 eV (−1.6%), and in DD-RSH-CAM by −0.070 eV (−1.5%). The conduction-band bottom is set by our DFT code's gap, so depths below it from VASP's cells would change by as much against VASP's own.", "DD-RSH-CAM's share of exact exchange comes from the electronic permittivity in r²SCAN, and wasn't made self-consistent. Fitted to the screening in the random-phase approximation on r²SCAN's bands, its inverse range is 1.46 Å⁻¹.", "The search can still miss a lower structure. In 91 settled defects of a random sample, twelve further random starting structures at each charge that they held lowered the least energy at some Fermi level by over 0.1 eV in 11, in r²SCAN's first supercell. The median of those falls was 0.4 eV (17% of the gap), and the largest 1.9 eV. Counting unstable charges too, 27 of 424 states fell by over 0.1 eV. This record's values include no such further random structures.", "To scale any error here, 0.1 eV is 3.1% of this crystal's gap in HSE06. The tests and other runs of ours that the methods' notes cite mostly used earlier builds of the programs."], "on r²SCAN": ["Aligned by the mean electrostatic potential, HSE06's valence-band top lies 0.96 eV below r²SCAN's, and its conduction-band bottom 0.30 eV above r²SCAN's, whose gap is 2.01 eV with the supercell's settings. Unless it is said below, a deep level stays put while those edges move, so its depth changes by that edge's shift.", "With r²SCAN, VASP also relaxed the states that are stable or nearly so in a larger supercell, of 280 atoms whose images lie 16.2 Å apart, and corrected them likewise. That changed their energies by −0.02 eV at +1, +0.03 eV at 0 with the hole trapped, +0.04 eV at 0 with the hole trapped in another way and −0.03 eV at −1. The results include those changes, while the structures and the relaxation that follows a capture are the first cell's. Any other charge takes the change of the nearest one that was repeated without a trapped carrier. Counting from the valence-band top, the first cell alone gave (+1/0) unsettled at 0.35 eV; (0/−1) at 1.00 eV.", "The level (+1/0) isn't settled, since if the localised hole comes out too deep, it comes out too near the valence band. The crossing (+1/−1) doesn't depend on that, and lies 0.67 eV above the valence-band top. At the level (0/−1) the hole is localised on and around one Zn (one with 6 O neighbours). Its energy is taken from the orbital that it empties, in the distorted cell with that orbital filled, since r²SCAN would spread it out, and moves with the valence-band top from r²SCAN to HSE06.", "At a charge of +1, it has 6 O at 2.14 to 2.21 Å, where Sn had 6 O at 2.03 to 2.11 Å, and lies 0.3 Å off the site, and 2 O atoms have moved 0.8 Å off their sites, and two O have formed a bond of 1.52 Å. At a charge of 0 the defect has the localised hole. 30% of its orbital is on one Zn, with 55% in all on four O nearby. The Zn's 6 bonds to O, of 2.05 to 2.25 Å, change by between −0.13 and +0.02 Å.", "These energies put the crystal 7 meV per atom above its competing phases of other formulas, which is within the functional's error, so it is taken as level with them, which narrows the chemical potentials' range or fixes them.", "The following capture's numbers are only for information, and aren't settled, since the carrier is loosely trapped, and in an earlier test in GaN such a one's emission came out 0.8 eV too low, or 23% of its gap. At a charge of 0 the defect can capture an electron from the conduction-band bottom, which frees 2.33 eV. The atoms then move, by 1.5 amu^½ Å in mass-weighted distance, and give 0.68 eV to phonons, so the emission peaks at 1.65 eV. Of that relaxation, 0.26 eV is the correction for the cell's size, mostly for the ions' polarisation beyond it. The motion and its forces are only those within the cell. By the forces that set off that motion, the phonons' mean energy is 62 meV, and so the Huang–Rhys factor is 11. That makes the band 0.48 eV wide at half its height in the cold, and 0.53 eV at 300 K. The two states' parabolas cross 1.0 eV up, which is the classical barrier to capture without light. Any error in HSE06's gap passes into these energies.", "By this method a hole also traps itself in the perfect crystal, by 0.42 eV, so no more than the rest of its depth binds it to the defect.", "These numbers aren't settled, and are only for information. Counted from the valence-band top, the runs put the level (+1/0) at 0.40 eV.", "O₂ is taken as no richer than at 1000 K and 1 bar, and all else is at 0 K.", "In GaN, two holes that spread as far over their neighbours as this one still came out about 0.2 eV too deep, or 6% of its gap, in the larger supercell. The charge 0 is stable by only 0.27 eV, which is within this method's error, so it may not be stable at all. HSE06 often makes so wide a gap too narrow, by a few tenths of an eV or, in the widest, by over 2 eV, so levels may lie further from one edge or both than is given, and one just inside the true gap may be missed. The edges' error also passes into the formation energies of charged states, and of those with a shallow or localised carrier.", "The chemical potentials rest on energies at 0 K in r²SCAN, by our DFT code, of the elements, the host and any competing phases, each relaxed within its symmetry and searched for lower magnetic states in small cells. Those phases were picked from lists of known and predicted crystals by earlier calculations and learned potentials' estimates, so one may have been missed. Unmeasured cells that seem to be only the host with a little of the guest weren't counted.", "In our DFT code's runs too the 4f electrons of Er were held in the core, which can put a potential that is counted from the metal some tenths of an eV off.", "Between the charges +1 and −1 this Er's Bader charge changes by only 0.02 e, so the carriers that make that difference probably lie mostly on the host's atoms."], "on HSE06": ["Our DFT code then relaxed the perfect cell and five of the defect's structures in HSE06, on the same lattice. The perfect cell's atoms moved by up to 0.02 Å, which gained 0.13 eV, and the defect's structures were given the same moves beforehand. The valence-band top and the gap of 3.31 eV are HSE06's by our DFT code for the crystal's own cell, whose atoms were relaxed likewise, but on a k-mesh and with its symmetry kept. That widened the gap by 0.04 eV.", "At each structure's end our DFT code searched for a lower electronic state, with the net spin free. The atoms were held in that search, so it can miss a state that is lower only once they have moved. For the states that count it found none more than 0.03 eV lower.", "At a charge of 0 the defect was also relaxed from the structure and spin that it has in DD-RSH-CAM, which gave no clearly lower state that it holds tightly.", "With r²SCAN, VASP also relaxed the states that are stable or nearly so in a larger supercell, of 280 atoms whose images lie 16.2 Å apart, and corrected them likewise. That changed their energies by −0.02 eV at +1, +0.03 eV at 0 and −0.03 eV at −1. HSE06 wasn't run in that cell, and its energies at those charges are given the same changes. Any other charge takes the change of the nearest one that was repeated without a trapped carrier. Where its own hole is spread and not trapped, that state takes the change of the one without it.", "As the Fermi level rises through the gap, the defect's charge goes from +1 to −1. (+1/−1) lies 0.78 eV above the valence-band top and 2.53 eV below the conduction-band bottom. It takes more than one electron at once (negative U), and there the charge 0 lies 0.21 eV higher.", "Counting from the valence-band top, the study from r²SCAN's energies, in HSE06's gap of 3.27 eV on r²SCAN's structure, has (+1/0) unsettled at 0.40 eV; (0/−1) at 0.94 eV. That study's energy at a charge of 0 isn't plain r²SCAN's, whose self-interaction tends to spread a carrier. The trapped hole's energy is taken from its orbital, as calculated in the same structure without that carrier.", "At a charge of −1, it has 6 O at 2.16 to 2.30 Å, where Sn had 6 O at 2.02 to 2.10 Å.", "The defect's own relaxation in HSE06 gained 0.05 eV at +1, 0.08 eV at 0 and 0.03 eV at −1. With self-interaction taken out, the study in r²SCAN traps a hole 0.94 eV from the valence-band top, at a charge of 0. Methods can differ by half an eV or more on such a carrier, even on one structure.", "The following capture's numbers are only for information, and aren't settled, since one of its two states isn't counted as stable. At a charge of 0 the defect can capture an electron from the conduction-band bottom, which frees 2.75 eV. The atoms then move, by 1.7 amu^½ Å in mass-weighted distance, and give 0.71 eV to phonons, so the emission peaks at 2.04 eV. Of that relaxation, 0.26 eV is the correction for the cell's size, mostly for the ions' polarisation beyond it. The motion and its forces are only those within the cell. By the forces that set off that motion, the phonons' mean energy is 57 meV, and so the Huang–Rhys factor is 12. That makes the band 0.47 eV wide at half its height in the cold, and 0.53 eV at 300 K. The two states' parabolas cross 1.5 eV up, which is the classical barrier to capture without light. Any error in HSE06's gap passes into these energies. This capture is at the level (0/−1), 0.57 eV above the valence-band top and 2.75 eV below the conduction-band bottom. That isn't among the levels above, since the state at a charge of 0 misses being stable by 0.21 eV where it comes nearest. In that state, with one unpaired electron and 64% of the atoms' spin on two O, it has 6 O at 2.14 to 2.28 Å, where Sn had 6 O at 2.02 to 2.10 Å.", "HSE06 often makes so wide a gap too narrow, by a few tenths of an eV or, in the widest, by over 2 eV, so levels may lie further from one edge or both than is given, and one just inside the true gap may be missed."], "on DD-RSH-CAM": ["Our DFT code then relaxed the perfect cell and five of the defect's structures in DD-RSH-CAM, on the same lattice. The perfect cell's atoms moved by up to 0.04 Å, which gained 0.55 eV, and the defect's structures were given the same moves beforehand. The valence-band top and the gap of 4.78 eV are DD-RSH-CAM's by our DFT code for the crystal's own cell, whose atoms were relaxed likewise, but on a k-mesh and with its symmetry kept. That widened the gap by 0.08 eV. DD-RSH-CAM's share of exact exchange falls from 100% at short range to 24% at long range, which is the inverse of the crystal's electronic permittivity, and is half way between at 0.3 Å.", "At each structure's end our DFT code searched for a lower electronic state, with the net spin free. The atoms were held in that search, so it can miss a state that is lower only once they have moved. For the states that count it found none more than 0.03 eV lower.", "At a charge of 0 the defect was also relaxed from the structure and spin that it has in HSE06, which gave no clearly lower state that it holds tightly.", "With r²SCAN, VASP also relaxed the states that are stable or nearly so in a larger supercell, of 280 atoms whose images lie 16.2 Å apart, and corrected them likewise. That changed their energies by −0.02 eV at +1, +0.03 eV at 0 and −0.03 eV at −1. DD-RSH-CAM wasn't run in that cell, and its energies at those charges are given the same changes. Any other charge takes the change of the nearest one that was repeated without a trapped carrier. Where its own hole is spread and not trapped, that state takes the change of the one without it.", "As the Fermi level rises through the gap, the defect's charge goes from +1 to 0, then −1. (+1/0) lies 1.87 eV above the valence-band top and 2.91 eV below the conduction-band bottom. (0/−1) lies 1.88 eV above the valence-band top and 2.90 eV below the conduction-band bottom.", "Counting from the valence-band top, the study from r²SCAN's energies, in HSE06's gap of 3.3 eV, has (+1/0) unsettled at 0.40 eV; (0/−1) at 0.94 eV. That puts (0/−1) 2.33 eV below HSE06's conduction-band bottom. That study's energy at a charge of 0 isn't plain r²SCAN's, whose self-interaction tends to spread a carrier. The trapped hole's energy is taken from its orbital, as calculated in the same structure without that carrier.", "At a charge of −1, it has 6 O at 2.16 to 2.29 Å, where Sn had 6 O at 2.01 to 2.09 Å. At a charge of 0, with one unpaired electron and 87% of the atoms' spin on one O, it has 6 O at 2.14 to 2.32 Å, where Sn had 6 O at 2.01 to 2.09 Å.", "The defect's own relaxation in DD-RSH-CAM gained 0.10 eV at +1, 0.72 eV at 0 and 0.05 eV at −1. With self-interaction taken out, the study in r²SCAN traps a hole 0.94 eV from the valence-band top, at a charge of 0. Methods can differ by half an eV or more on such a carrier, even on one structure.", "At a charge of 0 the defect can capture an electron from the conduction-band bottom, which frees 2.90 eV. The atoms then move, by 3.9 amu^½ Å in mass-weighted distance, and give 1.54 eV to phonons, so the emission peaks at 1.36 eV. Of that relaxation, 0.29 eV is the correction for the cell's size, mostly for the ions' polarisation beyond it. The motion and its forces are only those within the cell. By the forces that set off that motion, the phonons' mean energy is 42 meV, and so the Huang–Rhys factor is 36. That makes the band 0.60 eV wide at half its height in the cold, and 0.73 eV at 300 K. The two states' parabolas cross 0.30 eV up, which is the classical barrier to capture without light. Any error in DD-RSH-CAM's gap passes into these energies. Stiff modes rule the phonons' mean energy, so the Huang–Rhys factor is a lower bound. This isn't the light of a transition within Er's own d or f shells, which wasn't calculated. This hybrid's light, as it's calculated here, wasn't checked against measurement.", "The charge 0 is stable by only 0.01 eV, which is within this method's error, so it may not be stable at all. In the study in r²SCAN, the last hole at a charge of +1 is bound hardly more deeply, if at all, than one that traps itself in the perfect crystal, which gains 0.42 eV with its self-interaction avoided. So it may belong or pass to the host, and that charge may not be stable. In our tests on oxides of Zn, Cd or main-group metals, DD-RSH-CAM's gap was usually wider than the measured one, in nine of them by 0.7 eV on average. So this gap may be too wide, and levels may lie nearer one edge or both than is given.", "The search can miss holes that are trapped on separate anions, and the hybrid was given a further start for them only where its notes say so, on one choice of atoms. So a state with several holes may lie lower than any here, by some tenths of an eV or more, which would move or add levels on the valence band's side."]}, "run_times": ["HSE06 single point, with a search for lower states, in our DFT code (112 atoms): 18 s on one H100.", "HSE06 relaxation, with a search for lower states, in our DFT code (112 atoms): 21 s on one H200.", "HSE06 band edges of the host in our DFT code (28 atoms): 30 s on 16 vCPUs (AMD EPYC).", "HSE06 relaxation of the host's own cell in our DFT code (28 atoms): 87 s on 8 vCPUs (AMD EPYC).", "HSE06 band edges of the host in our DFT code (28 atoms): 61 s on 8 vCPUs (AMD EPYC).", "HSE06 relaxation, with a search for lower states, in our DFT code, 5 runs (112 atoms): 407 to 4,030 s each on 16 vCPUs (AMD EPYC, Intel Xeon).", "DD-RSH-CAM single point, with a search for lower states, in our DFT code, 2 runs (112 atoms): 419 to 782 s each on 16 vCPUs (AMD EPYC, Intel Xeon).", "DD-RSH-CAM relaxation, with a search for lower states, in our DFT code, 6 runs (112 atoms): 544 to 11,610 s each on 16 vCPUs (AMD EPYC, Intel Xeon).", "DD-RSH-CAM band edges of the host in our DFT code (28 atoms): 41 s on 16 vCPUs (AMD EPYC).", "DD-RSH-CAM relaxation of the host's own cell in our DFT code (28 atoms): 169 s on 8 vCPUs (Intel Xeon).", "DD-RSH-CAM band edges of the host in our DFT code (28 atoms): 123 s on 8 vCPUs (AMD EPYC).", "HSE06 single point, with a search for lower states, in our DFT code (112 atoms): 164 s on 16 vCPUs (AMD EPYC).", "HSE06 single point of a reference in our DFT code, 2 runs (2 atoms): 22 to 30 s each on 8 vCPUs (AMD EPYC).", "r²SCAN single point, with a search for lower states, in our DFT code, 4 runs (112 atoms): 63 to 167 s each on 16 vCPUs (Intel Xeon).", "r²SCAN single point of a reference in our DFT code, 2 runs (2 atoms): 3 to 5 s each on 8 vCPUs (AMD EPYC)."]}